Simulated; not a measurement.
{"formula": "LiTl3Th2Te6", "space_group": "C2/m", "property": "electric field gradients and quadrupole couplings", "method": {"name": "r²SCAN+rVV10", "program": "dft", "known_error": "In our tests on 74 crystals, 83 quadrupole couplings of various elements lay typically 10% from the measured ones, and within 25% four times in five, though small ones can be far off."}, "notes": ["The gradients are for atoms at rest. Vzz is the tensor's principal value of largest size. A coupling is the size of eQVzz/h, for the isotope's tabulated quadrupole moment Q (Stone, IAEA, INDC(NDS)-0833, 2021). A site's number counts its element's sites in the structure's order.", "Spin–orbit coupling is left out, which can move the gradients at and beside Tl, Th and Te. In our tests it moved some heavy elements' by next to nothing, and Bi's in Bi₂Se₃ by over half.", "We haven't compared a gradient at Tl1, Tl2 and Th with measurement, so the known error doesn't cover it.", "The remaining notes are on the crystal's structure and ground state.", "The gap in r²SCAN+rVV10 is typically 20 to 30% too narrow, by our tests.", "With spin–orbit coupling a gap in r²SCAN+rVV10 is usually too narrow, so it needn't be nearer the real one than the gap without."], "caution": "Some of these results are doubtful; see the notes after them.", "values": {"sites": {"Li": {"Vzz_1e21_V_per_m2": -0.009, "asymmetry": 0.14, "Vzz_axis": "towards a neighbouring Te", "isotope": "7Li", "quadrupole_coupling_size_MHz": 0.0084, "highest_NQR_line_MHz": 0.0042}, "Tl1": {"Vzz_1e21_V_per_m2": -5.38, "asymmetry": 0.44}, "Tl2": {"Vzz_1e21_V_per_m2": -3.6, "asymmetry": 0.87}, "Th": {"Vzz_1e21_V_per_m2": 1.2, "asymmetry": 0.2, "isotope": "229Th", "quadrupole_coupling_size_MHz": 90.0, "highest_NQR_line_MHz": 26.8}, "Te1": {"Vzz_1e21_V_per_m2": -4.84, "asymmetry": 0.94}, "Te2": {"Vzz_1e21_V_per_m2": -4.99, "asymmetry": 0.95}}}, "structure": {"cell": {"a": 7.767, "b": 13.463, "c": 8.492, "beta": 107.64}, "sites": [["Li", "2a", 0, 0, 0], ["Tl", "2d", 0, 0.5, 0.5], ["Tl", "4h", 0, 0.1666, 0.5], ["Th", "4g", 0, 0.3334, 0], ["Te", "4i", 0.263, 0, 0.7836], ["Te", "8j", 0.2418, 0.1686, 0.2204]], "relaxed_in": "r²SCAN+rVV10", "starting_structure": "a calculated one from the Alexandria database"}, "ground_state": {"method": "r²SCAN+rVV10", "program": "dft", "energy_above_hull_meV_per_atom": 11, "magnetic_order": "none"}, "notes_on_the_results": {"notes": ["Where the asymmetry is near 1, Vzz's sign and axis say little."]}, "run_times": {"this_property": ["r²SCAN+rVV10 single point with electric field gradients (12 atoms, 100 k-points): 13 s on 16 vCPUs (Intel Xeon)."]}}